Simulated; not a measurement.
{"formula": "AgAu14Sn", "space_group": "P4/mmm", "property": "optical response and colour of a metal", "method": {"name": "r²SCAN", "program": "dft", "known_error": "In our tests on 21 metals, its reflectance near 633 nm missed the measured one by 4 percentage points in the median, but by 19 to 28 in copper, TiN and AuAl₂, and in an earlier test by 38 in VN."}, "notes": ["The spectrum is that of independent particles, without local fields or spin–orbit coupling. The free electrons' damping isn't calculated, but taken as 0.1 eV. The transitions between bands are smeared by 0.1 eV, and their lifetimes, which would smooth peaks and dips, are left out.", "A reflectance is a flat surface's at normal incidence, and the colour is that of its mirror reflection in daylight. They and ε are means over polarisations. The film is free-standing and has that mean ε, and the sunlight is AM1.5G. The sphere is far smaller than the wavelength, and a value for a range is a mean over photon energy.", "r²SCAN puts the filled d bands of Au too high, so any transitions from them begin too low, in a true metal by some tenths of an eV.", "The lowest plasmon is taken as the first energy at which ε₁ rises through zero with an ε₂ under 2, or under 5 if that zero is sharp."], "structure": {"cell": {"a": 5.851, "c": 8.337}, "sites": [["Ag", "1a", 0, 0, 0], ["Au", "1b", 0, 0, 0.5], ["Au", "1d", 0.5, 0.5, 0.5], ["Au", "2e", 0, 0.5, 0.5], ["Au", "2f", 0, 0.5, 0], ["Au", "8r", 0.248, 0.248, 0.2519], ["Sn", "1c", 0.5, 0.5, 0]], "relaxed_in": "r²SCAN", "starting_structure": "a calculated one from the Alexandria database"}, "values": {"unscreened_plasma_energy_of_free_electrons_eV": 6.85, "least_unscreened_plasma_energy_over_polarisations_eV": 6.77, "polarisation_of_plasmon_and_onset": "none, as they are those of the mean ε", "lowest_plasmon_eV": null, "interband_onset_eV": null, "reflectance_percent": {"450 nm": 48, "550 nm": 66, "633 nm": 79, "650 nm": 81}, "permittivity_at_633_nm": {"ε1": -12, "ε2": 6.5}, "interband_ε2": {"0.5 eV": 115, "0.75 eV": 44, "1 eV": 21, "1.25 eV": 11, "1.5 eV": 8.0, "2 eV": 5.9, "3 eV": 9.1, "5 eV": 4.6}, "plasmonic_quality_−ε1/ε2_at_633_nm": 1.9, "colour_CIELAB": {"L*": 85, "a*": 7, "b*": 17, "C*": 18}, "sunlight_absorbed_by_an_opaque_piece_percent": 23, "daylight_through_a_10_nm_film_percent": 47, "width_of_hyperbolic_range_eV": 0.0, "absorption_of_a_small_sphere_in_water_um2_per_um3": {"400 to 700 nm": 27, "700 to 1350 nm": 1.8}, "mean_interband_ε2_from_800_to_2500_nm": 32}, "ground_state": {"method": "r²SCAN", "program": "dft", "energy_above_hull_meV_per_atom": 21, "magnetic_order": "none"}, "notes_on_the_results": {"notes": ["The free electrons' plasma energy is 6.85 eV (6.9 across c and 6.8 along c). The mean ε₁ first rises through zero at 5.07 eV, but with an ε₂ of 4.6 that is too damped to count as a plasmon. With such a loss a zero counts only if its width is under a fifth of its energy, and this one's width is 4.53 eV. The mean ε has no plasmon up to 23 eV.", "Up to 8 eV, the mean ε₂ of the transitions between bands has a local peak of 9.1 at 3.0 eV. It is already over 1 at 0.3 eV, the lowest energy that is looked at, so no onset is given.", "At 633 nm, depending on the polarisation, it reflects 78% across c and 80% along c, a contrast of 2 points.", "Between 0.5 and 5 eV, a small sphere of it in water absorbs with its most prominent peak at 2.36 eV, where its cross-section for each volume is 38 μm² per μm³ and ε is −3.9 + 6.5i for the polarisation that absorbs most. By 5 eV that cross-section has risen further, to 76. The sphere's plasmon needs ε₁ near −3.5 and a small ε₂.", "From 5.06 eV to 5.14 eV, ε₁ is negative for one polarisation and positive for another. But to count as hyperbolic it has to be larger in size than ε₂ in both, and no such range is 0.05 eV wide. Within that stretch it comes nearest at 5.09 eV, where ε is 0.08 + 4.5i across c and −0.06 + 4.7i along c."]}, "run_times": {"this_property": ["r²SCAN single point with independent-particle optics (16 atoms, 216 k-points, 236 bands, k·p interpolation between the k-points): 5.1 min on 4 vCPUs (Intel Xeon)."]}}